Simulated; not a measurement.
{"formula": "Rb3TbAc2Se6", "space_group": "C2/m", "property": "relaxed structure and formation energy", "method": {"name": "r²SCAN+rVV10", "program": "our DFT code", "known_error": "On compounds with a large volume per atom in our tests, it missed measured formation enthalpies by 0.06 eV per atom and volumes by 1.7% on average."}, "notes": ["A learned potential took the relaxation's first steps, and DFT finished it. No distortion of lower symmetry was looked for, except any that an order of spins or orbitals brings, so the crystal may be unstable against one.", "The values with spin–orbit coupling rest on a further run, with no atom moved. All the others leave it out. In our tests on six compounds, our DFT code and VASP differed by 0.01 eV per atom on average in the coupling's effect on the formation energy.", "The hull is built from a list of measured and predicted phases of these elements, in the same method. Most of those were relaxed by a learned potential and then loosely by DFT, which in a few left the potential's cell as it was.", "A label such as Rb1 counts that element's sites, in the structure's order.", "The formation energy is relative to bcc Rb, hcp Tb (taken without spin, though weak 5d moments would lower that metal by about 20 meV per atom in r²SCAN with 4f frozen), fcc Ac and trigonal Se.", "Our list of phases has no other structure of this formula, so none was compared.", "Tb is calculated as trivalent, with its 4f electrons held in the core, so their moment and levels are left out. Its PAW file is pslibrary's, regenerated with an added f projector that was set by agreement with VASP.", "Holding 4f in the core leaves false steps in formation energy from one lanthanide to the next. The energy above the hull mostly cancels these steps. A frozen 4f shell overstates the lanthanides' contraction. In our r²SCAN tests against measured cells, insulators' volumes were typically 2% too large with Pr or Nd and 1 to 2% too small with Dy to Tm, against 0.5% too large with Y, La or Lu.", "Actinium has no stable isotope, so this crystal is radioactive.", "The gap in r²SCAN+rVV10 is usually too narrow, but the 4f levels that are left out, above all Pr's and Tb's, can really lie inside a wide gap, and make the real one narrower still.", "With spin–orbit coupling a gap in r²SCAN+rVV10 is usually too narrow, so it needn't be nearer the real one than the gap without.", "Its values with spin–orbit coupling are our DFT code's without it, plus the changes that VASP finds in r²SCAN, since our DFT code can't add it with our PAW files that hold 4f electrons in the core."], "structure": {"cell": {"a": 7.722, "b": 13.374, "c": 8.321, "beta": 108.06}, "sites": [["Rb", "2a", 0, 0, 0], ["Rb", "4g", 0, 0.331, 0], ["Tb", "2d", 0, 0.5, 0.5], ["Ac", "4h", 0, 0.1663, 0.5], ["Se", "4i", 0.2545, 0, 0.7065], ["Se", "8j", 0.226, 0.3425, 0.7059]], "relaxed_in": "r²SCAN+rVV10", "before_relaxation": {"source": "a calculated one from the Alexandria database", "space_group": "C2/m", "cell": {"a": 7.787, "b": 13.488, "c": 8.45, "beta": 107.95}, "sites": [["Rb", "2a", 0, 0, 0], ["Rb", "4g", 0, 0.332, 0], ["Tb", "2d", 0, 0.5, 0.5], ["Ac", "4h", 0, 0.1665, 0.5], ["Se", "4i", 0.2522, 0, 0.703], ["Se", "8j", 0.2257, 0.342, 0.7031]]}}, "values": {"formation_energy_eV_per_atom": -2.063, "energy_above_hull_meV_per_atom": 13, "band_gap_eV": 2.63, "gap_is_direct": false, "least_direct_gap_eV": 2.84, "density_g_per_cm3": 5.46, "volume_Å3_per_atom": 34.04, "magnetic_order_without_4f_moments": "none", "formation_energy_with_spin_orbit_eV_per_atom": -2.05, "band_gap_with_spin_orbit_eV": 2.46, "least_direct_gap_with_spin_orbit_eV": 2.74, "dimensions_of_bonding": 3, "is_polar": false, "nearest_neighbours_Å": {"Tb–Se": 2.93, "Ac–Se": 3.11, "Rb–Se": 3.42}, "neighbours": {"Rb1": "6 Se (4 at 3.42 and 2 at 3.58 Å) [RbSe₆ octahedron, angles 76 to 104°]", "Rb2": "6 Se (2 at 3.42, 2 at 3.43 and 2 at 3.55 Å) [RbSe₆ octahedron, angles 76 to 101°]", "Tb": "6 Se at 2.93 Å [TbSe₆ octahedron]", "Ac": "6 Se at 3.11 Å [AcSe₆ octahedron, angles 82 to 95°]", "Se1": "1 Tb at 2.93 Å, 2 Ac at 3.11 Å and 3 Rb (2 at 3.43 and 1 at 3.58 Å)", "Se2": "1 Tb at 2.93 Å, 2 Ac at 3.11 Å and 3 Rb (2 at 3.42 and 1 at 3.55 Å)"}, "lowest_mixture_of_other_formulas": [{"formula": "RbAcSe2", "space_group": "R-3m", "share_of_atoms": 0.667, "formation_energy_eV_per_atom": -2.092, "structure_is_by_analogy": true}, {"formula": "RbTbSe2", "space_group": "R-3m", "share_of_atoms": 0.333, "formation_energy_eV_per_atom": -2.043, "structure_is_from": "the Materials Project"}], "energy_above_that_mixture_meV_per_atom": 13}, "notes_on_the_results": {"notes": ["Through its 6 Se, Tb shares edges with 6 Ac. Through its 6 Se, Ac shares edges with 3 Tb and 3 Ac. That count leaves out Rb.", "No moments survive from a start with parallel spins.", "The band gap is indirect, from Γ to the zone-boundary point k = (0, 1, 0). The least direct gap lies at the zone-boundary point k = (0.5, 0.5, −0.5). Here k is in the reciprocal axes of the conventional cell.", "In VASP's r²SCAN, the gap with spin–orbit coupling is 2.52 eV, against 2.69 eV without it. Its band edges weren't searched for again with spin–orbit coupling, so its gap with that may be too wide."]}, "run_times": {"relaxation_and_ground_state": ["The learned potential PET-OMat, first guess at the structure, which DFT may not use (12 atoms): 8 s on 4 vCPUs (Intel Xeon).", "Our DFT code, r²SCAN+rVV10 single point (12 atoms, 3×3×3 k-mesh, spin-polarised): 2.1 min on 4 vCPUs (Intel Xeon).", "Our DFT code, r²SCAN+rVV10 single point (12 atoms, 100 k-points): 13 s on 16 vCPUs (AMD EPYC).", "Our DFT code, r²SCAN+rVV10 relaxation (12 atoms, 3×3×3 k-mesh, 5 steps): 62 s on 16 vCPUs (Intel Xeon).", "Our DFT code, r²SCAN+rVV10 single point with band energies, 2 runs (12 atoms, 3×3×3 k-mesh): 31 s (bands at 45 k-points) and 35 s (bands at 81 k-points) on 16 vCPUs (Intel Xeon).", "Our DFT code, r²SCAN+rVV10 single point with band energies (12 atoms, 3×3×3 k-mesh, bands at 15 k-points): 49 s on 4 vCPUs (Intel Xeon)."]}}